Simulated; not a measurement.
{"formula": "ScNi2Cu4", "space_group": "I4/mmm", "property": "orbital make-up of the electronic states", "method": {"name": "r²SCAN, with Löwdin's projections of the states", "program": "our DFT code", "known_error": "In our tests on 61 crystals, our DFT code and VASP agreed within 0.05 eV on a centre and 1 point on a share nine times in ten, but another choice of orbitals often changes a share by 10 to 60% of itself, and typically moves a centre by 0.1 eV, or by 0.3 for an early metal's d and 0.7 for a metal's p."}, "notes": ["Our DFT code projects the states on free atoms' orbitals, made orthogonal by Löwdin's method, and our own script averages over energy, so counts and shares are approximate.", "A shell's centre is the mean energy of the middle 80% of its filled states, over all its element's atoms, and its marks are the means around their 10% and 90% points. Its count includes its share of the bonds, so a formally empty shell has one too.", "Energies are from the Fermi level, and states are counted down to −12 eV, or −17 for Sc 3d. A shell may have gaps between its marks, so its centre is a mean and needn't be a level. Weight in a distant band can pull a mark far out, and the centre too.", "Densities of states are of both spins, and are converged to about 5%, except beside narrow peaks and in dips. Those at the Fermi level are averaged over about 0.1 eV, so beside a steep edge they take in its tail.", "The rest of the states lies in shells that aren't named, such as most elements' outer s, or in no orbital, as between the atoms. Most metals' empty p shells aren't projected on, so their neighbours' counts and shares take in part of that weight.", "The d shell of Sc is wide enough to take in part of the neighbours' states, so its weight in the filled states and at the Fermi level can be too high."], "structure": {"cell": {"a": 6.1, "c": 4.72}, "sites": [["Sc", "2a", 0, 0, 0], ["Ni", "4d", 0, 0.5, 0.25], ["Cu", "8h", 0.3039, 0.3039, 0]], "relaxed_in": "r²SCAN", "starting_structure": "a calculated one from the Alexandria database"}, "values": {"filled_shells": {"Sc 3d": {"electrons_per_atom": 2.0, "centre_eV": -2.71, "lower_mark_eV": -5.2, "upper_mark_eV": -0.3}, "Ni 3d": {"electrons_per_atom": 8.9, "centre_eV": -1.71, "lower_mark_eV": -3.8, "upper_mark_eV": -0.5}, "Cu 3d": {"electrons_per_atom": 9.7, "centre_eV": -3.35, "lower_mark_eV": -4.5, "upper_mark_eV": -1.9}}, "states_at_the_fermi_level_per_eV_per_atom": 0.49, "mean_states_per_eV_per_atom_in_ranges_from_the_fermi_level": {"−1.5 to 0 eV": 1.16, "−0.3 to 0 eV": 0.48, "0 to 0.3 eV": 0.61, "0 to 1.5 eV": 0.54}, "shares_at_the_fermi_level_percent": {"Ni 3d": 36, "Sc 3d": 21, "Cu 3d": 12, "the rest": 30}, "states_at_the_fermi_level_per_eV_per_atom_of_its_element": {"Sc 3d": 0.73, "Ni 3d": 0.62, "Cu 3d": 0.1}}, "ground_state": {"method": "r²SCAN", "program": "our DFT code", "energy_above_hull_meV_per_atom": 81, "magnetic_order": "none"}, "notes_on_the_results": {"notes": ["Within 1.5 eV of the Fermi level the density of states, per eV and atom and averaged over about 0.1 eV, is highest (1.91) at −1.10 eV. Within 1.5 eV of the Fermi level it is lowest (0.43) at +1.25 eV."]}, "run_times": {"this_property": ["Our DFT code, r²SCAN single point with density of states (7 atoms, 10×10×10 k-mesh, 18×18×18 k-mesh for the density of states): 20 s on 16 vCPUs (AMD EPYC)."]}}